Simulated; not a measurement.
{"formula": "Zn11Ga17Al", "space_group": "Cm", "property": "orbital make-up of the electronic states", "method": {"name": "r²SCAN, with Löwdin's projections of the states", "program": "our DFT code", "known_error": "In our tests on 61 crystals, our DFT code and VASP agreed within 0.05 eV on a centre and 1 point on a share nine times in ten, but another choice of orbitals often changes a share by 10 to 60% of itself, and typically moves a centre by 0.1 eV, or by 0.3 for an early metal's d and 0.7 for a metal's p."}, "notes": ["Our DFT code projects the states on free atoms' orbitals, made orthogonal by Löwdin's method, and our own script averages over energy, so counts and shares are approximate.", "A shell's centre is the mean energy of the middle 80% of its filled states, over all its element's atoms, and its marks are the means around their 10% and 90% points. Its count includes its share of the bonds, so a formally empty shell has one too.", "In our tests against measurement (in arXiv:1505.05245 and arXiv:2007.11150), r²SCAN put the d states of Zn and Cd 1.6 to 3.2 eV too high.", "Energies are from the Fermi level, and states are counted down to −17 eV. A shell may have gaps between its marks, so its centre is a mean and needn't be a level. Weight in a distant band can pull a mark far out, and the centre too.", "Densities of states are of both spins, and are converged to about 5%, except beside narrow peaks and in dips. Those at the Fermi level are averaged over about 0.1 eV, so beside a steep edge they take in its tail.", "The rest of the states lies in shells that aren't named, such as most elements' outer s, or in no orbital, as between the atoms. Most metals' empty p shells aren't projected on, so their neighbours' counts and shares take in part of that weight."], "caution": "The crystal's structure or ground state is in some doubt; see the notes after the results.", "values": {"filled_shells": {"Zn 3d": {"electrons_per_atom": 9.9, "centre_eV": -7.89, "lower_mark_eV": -8.3, "upper_mark_eV": -7.4}, "Ga 4s": {"electrons_per_atom": 1.4, "centre_eV": -5.76, "lower_mark_eV": -10.1, "upper_mark_eV": -1.3}, "Ga 4p": {"electrons_per_atom": 2.3, "centre_eV": -4.19, "lower_mark_eV": -9.1, "upper_mark_eV": -0.8}, "Al 3p": {"electrons_per_atom": 2.2, "centre_eV": -4.89, "lower_mark_eV": -9.6, "upper_mark_eV": -1.0}}, "states_at_the_fermi_level_per_eV_per_atom": 0.3, "mean_states_per_eV_per_atom_in_ranges_from_the_fermi_level": {"−1.5 to 0 eV": 0.32, "−0.3 to 0 eV": 0.29, "0 to 0.3 eV": 0.32, "0 to 1.5 eV": 0.34}, "shares_at_the_fermi_level_percent": {"Ga 4p": 57, "Ga 4s": 20, "Al 3p": 2, "Zn 3d": 1, "the rest": 19}, "states_at_the_fermi_level_per_eV_per_atom_of_its_element": {"Zn 3d": 0.012, "Ga 4s": 0.1, "Ga 4p": 0.29, "Al 3p": 0.2}}, "structure": {"cell": {"a": 9.893, "b": 14.108, "c": 8.614, "beta": 126.13}, "sites": [["Zn", "2a", 0, 0, 0], ["Zn", "4b", 0.0133, 0.3987, 0.3679], ["Zn", "4b", 0.1001, 0.3088, 0.9843], ["Zn", "4b", 0.3162, 0.0974, 0.7966], ["Zn", "4b", 0.3934, 0.4032, 0.1831], ["Zn", "4b", 0.4173, 0.191, 0.6007], ["Ga", "2a", 0.0253, 0, 0.5308], ["Ga", "2a", 0.213, 0, 0.4074], ["Ga", "2a", 0.2948, 0, 0.056], ["Ga", "2a", 0.5348, 0, 0.6356], ["Ga", "2a", 0.6077, 0, -0.0265], ["Ga", "4b", 0.0496, 0.1429, 0.8021], ["Ga", "4b", 0.1008, 0.2091, 0.4951], ["Ga", "4b", 0.1845, 0.1602, 0.2119], ["Ga", "4b", 0.2767, 0.3478, 0.3848], ["Ga", "4b", 0.2567, 0.3542, 0.7953], ["Ga", "4b", 0.3935, 0.2178, 0.0831], ["Al", "2a", 0.8002, 0, 0.602]], "relaxed_in": "r²SCAN", "starting_structure": "a calculated one from the Alexandria database"}, "ground_state": {"method": "r²SCAN", "program": "our DFT code", "energy_above_hull_meV_per_atom": 100, "magnetic_order": "none"}, "notes_on_the_results": {"notes": ["Within 1.5 eV of the Fermi level the density of states, per eV and atom and averaged over about 0.1 eV, is highest (0.37) at +1.00 eV. Within 1.5 eV of the Fermi level it is lowest (0.28) at −0.10 eV.", "The remaining notes are on the crystal's structure and ground state.", "The crystal's relaxation moved far from the starting structure."]}, "run_times": {"this_property": ["Our DFT code, r²SCAN single point with density of states (29 atoms, 5×5×5 k-mesh, 10×10×10 k-mesh for the density of states): 13 min on 16 vCPUs (Intel Xeon)."]}}